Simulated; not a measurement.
{"formula": "Sr2(CN2)F2", "space_group": "P-3m1", "property": "spin–orbit splittings at the band edges", "method": {"name": "r²SCAN with spin–orbit coupling", "program": "dft", "known_error": "In our tests on 11 semiconductors with no atom heavier than tellurium, r²SCAN's split-off energies were typically 5% under the measured ones (in Carrier and Wei, arXiv:cond-mat/0403409), while its gaps are usually too narrow, and its spin splittings have had only one test against measurement (Sakano et al., arXiv:1205.3005)."}, "notes": ["The bands, and so the gap, were made self-consistent with spin–orbit coupling, with no atom moved.", "The crystal has an inversion, which with time reversal keeps every level twofold, so no band's spins are split.", "The remaining notes are on the crystal's structure and ground state.", "The gap in r²SCAN is typically 20 to 30% too narrow, by our tests."], "values": {"r²SCAN_gap_without_the_coupling_eV": 4.12, "r²SCAN_gap_with_the_coupling_eV": 4.11, "valence_top_at": "Γ", "conduction_bottom_at": "Γ", "valence_spin_splitting_meV": 0, "valence_spin_splitting_coefficient_α_eV_Å": 0, "conduction_spin_splitting_meV": 0, "conduction_spin_splitting_coefficient_α_eV_Å": 0}, "structure": {"cell": {"a": 4.032, "c": 8.355}, "sites": [["Sr", "2d", "1/3", "2/3", 0.2963], ["C", "1a", 0, 0, 0], ["N", "2c", 0, 0, 0.1472], ["F", "2d", "1/3", "2/3", 0.5962]], "relaxed_in": "r²SCAN", "starting_structure": "a calculated one, made by putting other elements into a structure from the Materials Project or the Crystallography Open Database and relaxing it with the learned potential PET-OMat"}, "ground_state": {"method": "r²SCAN", "program": "dft", "energy_above_hull_meV_per_atom": 7, "magnetic_order": "none"}, "notes_on_the_results": {"notes": ["Without the coupling, neither edge is a threefold level that lies clear of the other bands, so no split-off energy is given."]}, "run_times": {"this_property": ["r²SCAN+SOC single point with band energies (7 atoms, 108 k-points, with a search for the band edges over many further k-points): 8 s on 16 vCPUs (AMD EPYC)."]}}